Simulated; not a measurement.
{"formula": "FePd3Al4", "space_group": "P4/mmm", "property": "magnetic moments under pressure", "method": {"name": "r²SCAN, from cells of slightly less and more volume with the shape and atoms relaxed, at 0 K", "program": "dft", "known_error": "In our tests of r²SCAN on three strongly magnetic metals, the net moment's fall with pressure was within 12% of the measured one in two of them, but three times too small in YFe₂, and in 29 crystals whose d ln m/d ln V was 1 or more, another meta-GGA found no magnetic order in half, and typically differed by a factor of two in the rest."}, "notes": ["The remaining notes are on the crystal's structure and ground state.", "r²SCAN puts the magnetic metals Cr, Fe and Co too low in energy beside many of their compounds, so one that has been made can seem unstable, most of all where that element is among its competing phases.", "r²SCAN can give a metal moments that are too large, or that the real one lacks, and can choose the wrong order."], "structure": {"cell": {"a": 2.983, "c": 12.272}, "sites": [["Fe", "1a", 0, 0, 0], ["Pd", "1b", 0, 0, 0.5], ["Pd", "2g", 0, 0, 0.2434], ["Al", "2h", 0.5, 0.5, 0.1102], ["Al", "2h", 0.5, 0.5, 0.3716]], "relaxed_in": "r²SCAN", "starting_structure": "a calculated one from the Alexandria database"}, "values": {"log_moment_slope_with_log_volume": 3.53, "hydrostatic_bulk_modulus_GPa": 156}, "ground_state": {"method": "r²SCAN", "program": "dft", "energy_above_hull_meV_per_atom": 36, "magnetic_order": "antiferromagnetic"}, "notes_on_the_results": {"notes": ["With 2% less and more volume (steps of 0.02 in ln V), and the shape and atoms relaxed, in the same magnetic order, the pressure changes by +3.27 and −2.99 GPa, which is a bulk modulus of 156 GPa. Each 1% of volume changes a by 0.38% and c by 0.24%.", "The integral of the spin density's size, which is 0.24 μB per atom, changes by −7.40% when squeezed and by +6.72% when stretched, so d ln m/d ln V is 3.53."]}, "run_times": {"this_property": ["r²SCAN relaxation in a fixed cell, 5 runs (16 atoms, 392 k-points, spin-polarised): from 10 s (1 step) to 45 s (4 steps) on 16 vCPUs, summing to 2.0 min."]}}